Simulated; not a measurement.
{"formula": "YbICl2", "space_group": "C2/m", "property": "band gap", "method": {"name": "HSE06, without phonons or spin–orbit coupling", "program": "dft", "known_error": "We have no test on such magnets, and in our tests on 44 magnetic insulators of 3d metals HSE06 missed the measured gap by 0.7 eV on average."}, "notes": ["Whether the gap is direct is judged in the zone of the magnetic cell, which is twice as large as the crystal's primitive cell and folds its bands.", "Spin–orbit coupling, which is left out, may narrow this gap.", "In our tests on 207 iodides, it took 0.2 eV off the gap in the median, and up to 0.5.", "HSE06 with spin–orbit coupling isn't set up here for magnets.", "The remaining notes are on the crystal's structure and ground state.", "r²SCAN binds trivalent Yb too weakly, by about 0.6 eV for each Yb atom beyond its usual error, and divalent YbCl₂ by 0.4, in our tests against measurement. It also puts Yb's filled 4f levels too high, which narrows the gap of a compound of divalent Yb or closes it.", "The ground state's two gaps alone don't show whether spin–orbit coupling has inverted the bands.", "r²SCAN+rVV10 can choose the wrong magnetic order, or give one to a crystal that really has none."], "structure": {"cell": {"a": 6.756, "b": 13.177, "c": 6.345, "beta": 110.9}, "sites": [["Yb", "4g", 0, 0.1788, 0], ["I", "4i", 0.2553, 0, 0.2612], ["Cl", "8j", 0.2608, 0.3128, 0.2458]], "relaxed_in": "r²SCAN+rVV10", "starting_structure": "a guess, made by putting other elements into another crystal's structure, and relaxing or resizing it with learned potentials"}, "values": {"band_gap_eV": 1.01, "gap_type": "direct", "least_direct_gap_eV": 1.01, "band_gap_with_spin_orbit_eV": null, "sizes_of_the_largest_moments_within_atomic_spheres_μB": {"Yb": 0.95}}, "ground_state": {"method": "r²SCAN+rVV10", "program": "dft", "energy_above_hull_meV_per_atom": 38, "band_gap_eV": 0.08, "band_gap_with_spin_orbit_eV": 0.07, "magnetic_order": "antiferromagnetic"}, "run_times": {"this_property": ["HSE06 single point with band energies, 2 runs (16 atoms, 18 k-points, spin-polarised): 13 min (bands at 5 k-points) and 15 min (bands at 8 k-points) on 16 vCPUs (AMD EPYC)."]}}